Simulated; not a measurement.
{"formula": "Zn3BeSe4", "space_group": "I-42m", "property": "lattice thermal conductivity", "of": {"temperature_K": 300}, "method": {"name": "the phonons' Boltzmann equation with three-phonon, four-phonon and isotope scattering, and wave-like tunnelling between branches, on forces from r²SCAN", "program": "The DFT code, phono3py 4.13 and FourPhonon 1.3, with our own scripts for the force constants", "known_error": "In our test of r²SCAN near 300 K on 44 crystals that are bonded in three dimensions, it lay typically 13% above single crystals' measured values and 50% above polycrystals', and one in ten was off by a factor of 2."}, "notes": ["Zn and Be are ordered here on sites with like surroundings, over which a real sample may mix them at random. The conductivity is the ordered model's. Scattering by disorder is left out, so the disordered alloy's may be several times lower, above all where it mixes unlike masses.", "The conductivity is a mean over directions, for the perfect lattice as it is at 0 K, whether or not that survives to this temperature.", "The force constants were fitted to the forces in 140 randomly displaced supercells, with Born charges found by perturbation theory with r²SCAN.", "The strongest bonds set the cubic forces' share, which says little of a loosely held atom.", "The carriers' medians are weighted by the heat that each mode carries, and that of the free path needn't be the product of the other two. These medians follow whichever modes still carry the heat, so more scattering can raise them.", "Branches are counted from the lowest at each wavevector.", "The phonons' mesh has 1,210 wavevectors, and a listed mode's share of the heat is that of all its equivalent wavevectors together. The modes nearest Γ also stand for the longer waves that the mesh misses, so their shares, and those of the lowest frequencies, depend on the mesh.", "Tunnelling between branches is in the conductivity, and is left out of the shares of the heat and of the medians.", "The grains' walls are taken to scatter every phonon. The values by axis within one grain have the bulk crystal's tunnelling.", "An element's sites are numbered in the order in which the structure lists them.", "Wavevectors q are in the reciprocal axes of the conventional cell.", "The remaining notes are on the crystal's structure and ground state.", "The gap in r²SCAN is typically 20 to 30% too narrow, by our tests."], "values": {"conductivity_W_per_m_K": 15, "conductivity_by_axis_W_per_m_K": {"a": 16, "b": 16, "c": 15}, "isotopically_pure_conductivity_W_per_m_K": 16, "conductivity_in_100_nm_grains_W_per_m_K": 6.3, "conductivity_by_axis_within_one_100_nm_grain_W_per_m_K": {"a": 6.6, "b": 6.6, "c": 5.7}, "frequency_below_which_heat_is_carried_in_100_nm_grains_cm-1": {"50%": 62, "90%": 141}, "percent_of_heat_by_the_lowest_three_branches_in_100_nm_grains": 66, "lattice_thermal_diffusivity_mm2_per_s": 8.5, "isochoric_heat_capacity_MJ_per_m3_K": 1.79, "heat_carriers": {"median_free_path_nm": 170, "median_speed_km_per_s": 2.3, "median_lifetime_ps": 58, "percent_of_heat_capacity_that_carries_half_the_heat": 1.1}, "frequency_below_which_heat_is_carried_cm-1": {"50%": 48, "90%": 92}, "percent_of_heat_by_frequency_cm-1": {"0 to 20": 11, "20 to 40": 29, "40 to 60": 31, "60 to 80": 17, "80 to 100": 6, "100 to 120": 2, "120 to 140": 1, "over 140": 5}, "percent_of_heat_by_branch": {"1": 34, "2": 24, "3": 26, "4": 2, "5": 3, "6": 3, "7 to 24": 8}, "modes_that_carry_the_most_heat": [{"branch": 3, "at": "q = (1/11, 0, 0)", "equivalent_wavevectors": 4, "frequency_cm-1": 24, "speed_km_per_s": 4.4, "lifetime_ps": 240, "percent_of_heat": 4.3}, {"branch": 3, "at": "q = (1/11, 0, 1/5)", "equivalent_wavevectors": 8, "frequency_cm-1": 39, "speed_km_per_s": 4.6, "lifetime_ps": 120, "percent_of_heat": 4.3}, {"branch": 1, "at": "q = (1/11, 0, 1/5)", "equivalent_wavevectors": 8, "frequency_cm-1": 17, "speed_km_per_s": 2.1, "lifetime_ps": 400, "percent_of_heat": 3.0}, {"branch": 1, "at": "q = (1/11, 0, 0)", "equivalent_wavevectors": 4, "frequency_cm-1": 16, "speed_km_per_s": 2.8, "lifetime_ps": 350, "percent_of_heat": 2.6}, {"branch": 3, "at": "q = (0, 0, 1/5)", "equivalent_wavevectors": 2, "frequency_cm-1": 27, "speed_km_per_s": 4.4, "lifetime_ps": 190, "percent_of_heat": 2.0}, {"branch": 3, "at": "q = (2/11, 1/11, 1/5)", "equivalent_wavevectors": 16, "frequency_cm-1": 65, "speed_km_per_s": 4.4, "lifetime_ps": 39, "percent_of_heat": 1.9}, {"branch": 3, "at": "q = (1/11, 1/11, 1/5)", "equivalent_wavevectors": 8, "frequency_cm-1": 50, "speed_km_per_s": 4.8, "lifetime_ps": 53, "percent_of_heat": 1.8}, {"branch": 3, "at": "q = (1/11, 1/11, 0)", "equivalent_wavevectors": 4, "frequency_cm-1": 37, "speed_km_per_s": 4.6, "lifetime_ps": 100, "percent_of_heat": 1.8}], "heat_capacity_weighted_anharmonic_linewidth_percent_of_frequency": 0.69, "cubic_forces_at_classical_thermal_displacements_percent_of_harmonic": 20, "four_phonon_percent_of_heat_carrying_phonons_scattering": 13, "tunnelling_percent_of_conductivity": 1}, "structure": {"cell": {"a": 5.542, "c": 11.049}, "sites": [["Zn", "2a", 0, 0, 0], ["Zn", "4d", 0, 0.5, 0.25], ["Be", "2b", 0, 0, 0.5], ["Se", "8i", 0.2342, 0.2342, 0.3815]], "relaxed_in": "r²SCAN", "starting_structure": "a calculated one from the Alexandria database"}, "ground_state": {"method": "r²SCAN", "program": "dft", "energy_above_hull_meV_per_atom": 10, "magnetic_order": "none"}, "notes_on_the_results": {"notes": ["The conductivity would be 17% higher without four-phonon scattering, and 1% lower in the relaxation-time approximation.", "Our own correction for the longest sound waves, which phono3py's mesh samples poorly, gives 11% of the conductivity.", "By the fitted force constants, the lowest optical mode at Γ is 81 cm⁻¹, moving the atoms mostly perpendicular to c, with 58% of its kinetic energy on Zn (30% on Zn1 and 28% on Zn2) and 41% on Se; and the lowest mode of the waves that double the cell, at q = (1/2, 1/2, 0), is 60 cm⁻¹, moving the atoms mostly perpendicular to c, with 53% of its kinetic energy on Zn (53% on Zn2) and 47% on Se.", "A separate calculation of its harmonic spectrum, by frozen waves, found no imaginary mode at its own wavevectors."]}, "run_times": {"this_property": ["Drawing of randomly displaced supercells: 1 s on 4 vCPUs (AMD EPYC).", "r²SCAN single point, 64 runs: from 10 s (40 atoms, 12 k-points) to 35 s (40 atoms, 24 k-points) on 16 vCPUs (AMD EPYC), summing to 16 min.", "r²SCAN single point, 80 runs: from 15 s (24 atoms, 9 k-points) to 46 s (32 atoms, 12 k-points) on 4 vCPUs (AMD EPYC), summing to 37 min.", "r²SCAN DFPT permittivity and Born charges with their ground state (8 atoms, 5×5×5 k-mesh, further k-points of its own for the field's response): 10 s on 16 vCPUs (AMD EPYC).", "phono3py and FourPhonon, phonon Boltzmann transport with three-phonon scattering and randomly sampled four-phonon processes, after a fit of force constants to given forces (8 atoms, 1,210 three-phonon q-points): 3.1 min on 16 vCPUs (AMD EPYC).", "Together these used 7.5 vCPU-hours."]}}